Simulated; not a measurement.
{"formula": "PbHgPuBr6", "space_group": "P312", "property": "magnetic ground state among collinear orders", "method": {"name": "r²SCAN+rVV10", "program": "dft", "known_error": "On compounds of Ce, Yb and the actinides in our tests, it told rightly whether a magnet has a net moment or is an antiferromagnet in 29 of 41, and gave moments to 30 of 43 that have no magnetic order."}, "notes": ["The moments are spins alone, and a site's is that within a sphere whose radius is about 0.4 of its atom's shortest bond.", "The values with spin–orbit coupling rest on a further run, with no atom moved and the spins started along c. All the others leave it out. A small change in an actinide's spin doesn't show that the coupling matters little.", "A partly filled 5f shell has several states in r²SCAN, and a calculation can end in one that is up to 0.1 eV per atom above the lowest, with another gap and another ranking of the magnetic orders.", "The moments on plutonium are the spins alone, without the orbital moment, which opposes the spin and is usually as large or larger. The real moments on plutonium, and their order, may be quite different, or they may vanish. With five 5f electrons plutonium's real moment is about 1 μB at most, and with six it is zero, so a larger spin here doesn't mean a larger real moment.", "r²SCAN puts the filled 5f levels of plutonium too high and the empty ones too low, so the real gap may be much wider than r²SCAN's, as it was by 1.5 to 2 eV in our tests of three dioxides.", "The ground state's two gaps alone don't show whether spin–orbit coupling has inverted the bands.", "With spin–orbit coupling a gap in r²SCAN+rVV10 is usually too narrow, unless the bands are inverted, so it needn't be nearer the real one than the gap without."], "caution": "Some of these results are doubtful; see the notes after them.", "values": {"magnetic_order": "antiferromagnetic", "kind_of_order_is_decided_in_this_method": false, "net_moment_μB_per_formula_unit": 0.0, "site_moments_μB": {"Hg": [0.34, -0.34], "Pu": [4.79, -4.79], "Br": [0.06, -0.06, 0.02, -0.02]}, "with_spin_orbit": {"sizes_of_spin_moments_μB": {"Hg": 0.31, "Pu": 4.57}}, "without_it_on_the_same_k_points": {"sizes_of_spin_moments_μB": {"Hg": 0.34, "Pu": 4.79}}, "list_of_orders": [{"order": "the ground state's order (spins opposed in none of the Pu–Pu pairs at 6.66 Å and 2/3 at 7.44 Å)", "energy_meV_per_magnetic_atom": -40}, {"order": "spins opposed in all of the Pu–Pu pairs at 6.66 Å and 2/3 at 7.44 Å", "energy_meV_per_magnetic_atom": -9.4}, {"order": "parallel spins", "energy_meV_per_magnetic_atom": 0}, {"order": "spins opposed in all of the Pu–Pu pairs at 6.66 Å and none at 7.44 Å", "energy_meV_per_magnetic_atom": 26}]}, "structure": {"cell": {"a": 7.489, "c": 6.529}, "sites": [["Pb", "1a", 0, 0, 0], ["Hg", "1d", "1/3", "2/3", 0.5], ["Pu", "1e", "2/3", "1/3", 0], ["Br", "6l", 0.348, 0.0246, 0.7471]], "relaxed_in": "r²SCAN+rVV10", "starting_structure": "a calculated one from the Alexandria database"}, "ground_state": {"method": "r²SCAN+rVV10", "program": "dft", "energy_above_hull_meV_per_atom": 144}, "notes_on_the_results": {"notes": ["By their coarse meshes of k-points, the list's energies can be several meV off.", "The crystal's relaxation moved far from the starting structure.", "The magnetic order is undecided, since the states that were compared may fill their orbitals differently. The values are for the one that ends lowest. Spins are parallel out to 6.53 Å, and opposed in 2/3 of the Pu–Pu pairs at 7.49 Å and in 2/3 at 9.94 Å. The spins form alternating (100) layers, 6.5 Å apart. With its spins parallel, the net moment is 5.91 μB per formula unit, which counts the spin outside the spheres too.", "This is the lowest state found from 11 collinear starts. The list's distances and energies, per Pu, are from rougher runs with fewer k-points, on the structure to which parallel spins first relaxed. With the two compared states relaxed and with the full k-points, this state lies 29 meV per Pu below parallel spins.", "The starting structure's symmetry leaves electrons in a partly filled degenerate level, which this order's lower symmetry splits. Parallel spins weren't found with it split alike, so the difference between the two isn't a coupling of spins alone.", "Spin–orbit coupling, which the search of orders leaves out, splits an f shell's levels by itself, so the real crystal may gain nothing by distorting.", "In its magnetic order, a distortion strains the crystal by up to 0.8% and shifts atoms by up to 0.05 Å, which is averaged out in the structure that is given."]}}